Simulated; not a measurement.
{"formula": "K3Na(SO4)2", "space_group": "P-3m1", "property": "surface energy and band edges", "of": {"face": "(1 0 -1 0)", "termination": "half a plane of KNa, with 2 O at 0.94 Å beneath it as cut"}, "method": {"name": "r²SCAN on a slab, with HSE06 for the band edges that are marked so", "program": "dft", "known_error": "In our tests on ten faces, ionisation energies were on average 0.4 eV off in HSE06 and 0.8 in r²SCAN, and up to 1.1 and 1.7 too low (MgO), and seven faces' affinities 0.3 and 0.4 eV off on average, and up to 0.9 and 1.2; the surface energy is untested."}, "notes": ["The band edges are the crystal's own, and leave out the face's states in the gap.", "The cut leaves half of one plane on each side, and a face that ends in a whole plane can have very different values.", "The cut breaks 24.2 K–O (2.84 to 3.28 Å) and 7.3 Na–O (2.36 Å) bonds per nm², for the two new faces together.", "The slab is bare and stoichiometric. A learned potential (PET-OMat) chose its cut and starting positions, from which r²SCAN relaxed it, with its middle held. A reconstruction may have been missed.", "The remaining notes are on the crystal's structure and ground state.", "The gap in r²SCAN is typically 20 to 30% too narrow, by our tests."], "caution": "Some of these results are doubtful; see the notes after them.", "values": {"surface_energy_J_per_m2": 0.42, "ionisation_energy_eV": 5.34, "electron_affinity_eV": -1.03, "ionisation_energy_hse06_eV": 6.2, "electron_affinity_hse06_eV": -1.26, "filled_surface_states_above_valence_top_eV": 0.12, "tensile_surface_stress_averaged_over_directions_N_per_m": -0.2, "outer_atoms_move_out_from_slab_middle_A": {"Na": -0.23, "K": -0.54}}, "structure": {"cell": {"a": 5.661, "c": 7.289}, "sites": [["K", "1a", 0, 0, 0], ["K", "2d", "1/3", "2/3", 0.3257], ["Na", "1b", 0, 0, 0.5], ["S", "2d", "1/3", "2/3", 0.7682], ["O", "2d", "1/3", "2/3", 0.9689], ["O", "6i", 0.191, 0.809, 0.6961]], "relaxed_in": "r²SCAN", "starting_structure": "a measured one from the Crystallography Open Database", "slab": {"atoms": 140, "thickness_A": 24.5, "surface_cell": {"a": 7.29, "b": 11.32, "gamma": 90.0}}}, "ground_state": {"method": "r²SCAN", "program": "dft", "energy_above_hull_meV_per_atom": 0, "magnetic_order": "none"}, "notes_on_the_results": {"notes": ["The slab's lowest empty level lies 1.3 eV below the crystal's conduction band. It isn't counted as a state of the face, since it is bound by under 0.7 eV, if at all, and so probably spreads into the vacuum.", "The gap is wider than any in our tests, so the band edges may be off by more than in those."]}, "run_times": {"this_property": ["The learned potential PET-OMat, first guess at the structure, which DFT may not use (14 atoms): 12 s on 4 vCPUs (AMD EPYC).", "The learned potential PET-OMat, screening and relaxations of candidate slabs, 3 runs (at most 128 atoms): from 3.2 min (1 face) to 14 min (12 faces) on 16 vCPUs (AMD EPYC), summing to 23 min.", "r²SCAN relaxation in a fixed cell, 8 runs (6 k-points, cell with vacuum): from 27 s (56 atoms, 5 steps) to 89 s (140 atoms, 5 steps) on 16 vCPUs (AMD EPYC), summing to 5.9 min.", "r²SCAN single point, 13 runs: from 9 s (28 atoms, 48 k-points) to 63 s (140 atoms, 6 k-points, cell with vacuum) on 16 vCPUs (AMD EPYC), summing to 5.7 min.", "r²SCAN single point, 2 runs: 7 s (14 atoms, 81 k-points) and 17 s (28 atoms, 30 k-points) on 4 vCPUs (AMD EPYC).", "r²SCAN single point with band energies, 4 runs (cell with vacuum): from 68 s (84 atoms, 9 k-points, bands at 17 k-points) to 2.4 min (140 atoms, 6 k-points, bands at 17 k-points) on 16 vCPUs (AMD EPYC), summing to 6.3 min.", "r²SCAN single point with band energies (14 atoms, 36 k-points, bands at 1 k-point): 6 s on 4 vCPUs (AMD EPYC).", "HSE06 single point with band energies (14 atoms, 36 k-points, bands at 2 k-points): 16 s on 16 vCPUs (AMD EPYC).", "HSE06 single point, 4 runs (cell with vacuum): from 59 s (56 atoms, 4 k-points) to 1.9 min (84 atoms, 4 k-points) on 16 vCPUs (AMD EPYC), summing to 6.0 min.", "Together these used 12 vCPU-hours.", "These runs were for 4 cuts of its faces together."]}}